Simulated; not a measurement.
{"formula": "NaAcRuH6", "space_group": "P3m1", "property": "Bader charges", "method": {"name": "r²SCAN, with Bader's analysis of the density", "program": "our DFT code", "known_error": "In our tests on over 100 crystals, our DFT code's and VASP's mean charges of an element differed by 0.01 e in the median, and by about 0.3 e at most, in perchlorates, where our DFT code's match a calculation with all the electrons."}, "notes": ["A Bader charge is not an oxidation state: in a salt it's usually smaller, and in an alloy it also counts how the atoms share the space.", "Our own script averages the atoms' charges, and gives any maximum of the density on a bond between two like atoms of a non-metal or metalloid to those atoms.", "The values leave out spin–orbit coupling.", "The remaining notes are on the crystal's structure and ground state.", "The gap in r²SCAN is typically 20 to 30% too narrow, by our tests."], "structure": {"cell": {"a": 5.049, "c": 4.564}, "sites": [["Na", "1a", 0, 0, 0], ["Ac", "1b", "1/3", "2/3", 0.4866], ["Ru", "1c", "2/3", "1/3", 0.1815], ["H", "3d", 0.5028, 0.4972, 0.9699], ["H", "3d", 0.8252, 0.1748, 0.3979]], "relaxed_in": "r²SCAN", "starting_structure": "a calculated one from the Alexandria database"}, "values": {"mean_charges_e": {"Na": 0.84, "Ac": 2.03, "Ru": 0.17, "H": -0.51}, "mean_basin_volumes_Å3": {"Na": 9.0, "Ac": 24.3, "Ru": 17.4, "H": 8.3}}, "ground_state": {"method": "r²SCAN", "program": "our DFT code", "energy_above_hull_meV_per_atom": 0, "magnetic_order": "none"}, "run_times": {"this_property": ["Our DFT code, r²SCAN single point with Bader charges (9 atoms, 486 k-points): 29 s on 4 vCPUs (Intel Xeon)."]}}